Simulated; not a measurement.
{"formula": "SrCo3(CO3)4", "space_group": "R3", "property": "orbital make-up of the electronic states", "method": {"name": "r²SCAN+U (U = 2.3 eV on Co), with Löwdin's projections of the states", "program": "our DFT code", "known_error": "In our tests on eleven compounds of Cr to Ni, VASP's U, which acts on other orbitals than our DFT code's, gave the d states 1 to 9 points more of the valence edge, in one made the lowest empty state another band's, and moved the d states' centre up by up to 0.4 eV and the anion's p down by up to 0.6 in the five where those were compared, while another choice of orbitals often changes a share by 10 to 60% of itself."}, "notes": ["Our DFT code projects the states on free atoms' orbitals, made orthogonal by Löwdin's method, and our own script averages over energy, so counts and shares are approximate.", "A shell's centre is the mean energy of the middle 80% of its filled states, over all its element's atoms, and its marks are the means around their 10% and 90% points. Its count includes its share of the bonds, so a formally empty shell has one too.", "What a shell has below the lowest energy that is counted, as in the 2s bands of N, O and F, is left out, so its count can be short.", "Energies are from the valence-band top, and states are counted down to −12 eV. A shell may have gaps between its marks, so its centre is a mean and needn't be a level. Weight in a distant band can pull a mark far out, and the centre too.", "The U lowers the filled states of the shell that it acts on and raises the empty ones, so these figures depend on its size.", "The shares of the highest filled and the lowest empty state are means over any states that are degenerate with them. Those within 0.3 eV can differ, since a flatter band nearby can outweigh that state.", "The rest of the states lies in shells that aren't named, such as most elements' outer s, or in no orbital, as between the atoms. Most metals' empty p shells aren't projected on, so their neighbours' counts and shares take in part of that weight.", "The empty d shell of Sr is projected on for the shares, and not for the counts.", "The d shell of Sr is wide enough to take in part of the neighbours' states, so its weight in the filled states can be too high.", "The remaining notes are on the crystal's structure and ground state.", "In our tests on oxides, the gap in r²SCAN with a U missed measured ones by 0.5 eV on average, and was about as often too wide as too narrow.", "r²SCAN+U can choose the wrong magnetic order, or give one to a crystal that really has none.", "With a U, an order of the d orbitals can distort a crystal far more than it really does."], "caution": "The crystal's structure or ground state is in some doubt; see the notes after the results.", "values": {"filled_shells": {"Co 3d": {"electrons_per_atom": 7.2, "centre_eV": -2.43, "lower_mark_eV": -5.1, "upper_mark_eV": -0.3}, "C 2p": {"electrons_per_atom": 1.4, "centre_eV": -6.71, "lower_mark_eV": -7.6, "upper_mark_eV": -4.8}, "O 2p": {"electrons_per_atom": 4.9, "centre_eV": -3.87, "lower_mark_eV": -8.1, "upper_mark_eV": -0.9}}, "shares_within_0.3_eV_of_the_valence_band_top_percent": {"Co 3d": 51, "O 2p": 47, "the rest": 1}, "shares_within_0.3_eV_of_the_conduction_band_bottom_percent": {"Co 3d": 94, "O 2p": 3, "C 2p": 2, "the rest": 2}, "shares_of_the_highest_filled_state_percent": {"O 2p": 73, "Co 3d": 25, "C 2p": 1, "the rest": 1}, "shares_of_the_lowest_empty_state_percent": {"Co 3d": 92, "C 2p": 4, "O 2p": 2, "the rest": 2}, "other_spins_edge_below_the_valence_band_top_eV": 0.09, "other_spins_edge_above_the_conduction_band_bottom_eV": 0.06, "top_and_bottom_have_opposite_spins": true}, "structure": {"cell": {"a": 9.615, "c": 7.966}, "sites": [["Sr", "3a", 0, 0, 0], ["Co", "9b", 0.0016, 0.5451, 0.0021], ["C", "3a", 0, 0, 0.5004], ["C", "9b", 0.0005, 0.4533, 0.502], ["O", "9b", 0.0017, 0.589, 0.5048], ["O", "9b", 0.0098, 0.21, 0.1881], ["O", "9b", 0.1329, 0.4552, 0.4801], ["O", "9b", 0.1359, 0.1321, 0.5001]], "relaxed_in": "r²SCAN+U (U = 2.3 eV on Co)", "starting_structure": "a calculated one from the Alexandria database"}, "ground_state": {"method": "r²SCAN+U", "program": "our DFT code", "energy_above_hull_meV_per_atom": 34, "magnetic_order": "ferrimagnetic", "kind_of_order_is_decided_in_this_method": false}, "notes_on_the_results": {"notes": ["The remaining notes are on the crystal's structure and ground state.", "The crystal's structure is within 0.1 Å of space group R32.", "The crystal's relaxation began in space group R32 with 20 atoms in the primitive cell, and didn't keep that symmetry.", "The magnetic order is undecided, since the lowest states are too close to rank with confidence.", "The gap depends on the order: in r²SCAN+U and on the same k-points, another state, with opposed spins and no net moment, has a gap that is 0.12 eV wider.", "The electrons with a U may settle in several states, and this is the lowest that a search found in this cell."]}, "run_times": {"this_property": ["Our DFT code, r²SCAN+U single point with density of states, 2 runs (20 atoms, 5×5×5 k-mesh, 10×10×10 k-mesh for the density of states, spin-polarised): 4.8 to 5.5 min each on 16 vCPUs (AMD EPYC).", "Of these, the runs added for the analysis of the shells (methods run: r²SCAN+U) used 76 vCPU-minutes.", "Of these, the runs added for the analysis of the band edges (methods run: r²SCAN+U) used 87 vCPU-minutes.", "A calculation may also rest on runs that weren't added for it."]}}